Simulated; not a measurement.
{"formula": "AgMnF6", "space_group": "I4/mmm", "property": "refractive index and optical absorption", "method": {"name": "r²SCAN+U by independent particles, moved to HSE06's gap, without excitons, local fields, phonons or spin–orbit coupling", "program": "dft", "known_error": "We have no test on magnets, and in our tests on 54 other crystals with direct gaps over 1.2 eV, it missed the refractive index measured below the gap by 3% on average."}, "notes": ["HSE06 can hold up moments and open a false gap in a compound that is really a metal, as many with one d electron or a mixed valence are.", "The onsets share the error of HSE06's gap. In our tests on 44 magnetic insulators of 3d metals, HSE06 missed the measured gap, mostly an edge of absorption, by 0.7 eV on average, and was usually too wide.", "The remaining notes are on the crystal's structure and ground state.", "r²SCAN+U can choose the wrong magnetic order, or give one to a crystal that really has none."], "caution": "Some of these results are doubtful; see the notes after them.", "values": {"refractive_index_at_long_wavelengths": 1.78, "electronic_permittivity": 3.17, "refractive_index_at_589_nm": 1.97, "refractive_index_at_589_nm_by_polarisation": {"across c": 2.07, "along c": 1.75}, "birefringence_at_long_wavelengths": 0.151, "birefringence_at_589_nm": 0.321, "abbe_number": null, "onset_of_direct_absorption_at_1_per_μm_eV": 2.21, "onset_above_band_gap_eV": 0.28, "onset_of_direct_absorption_at_10_per_μm_eV": 2.68, "direct_absorption_at_589_nm_per_μm": 0, "efficiency_of_an_ideal_solar_cell_0.5_μm_thick_by_direct_absorption_percent": 15.5}, "structure": {"cell": {"a": 5.533, "c": 8.3}, "sites": [["Ag", "2a", 0, 0, 0], ["Mn", "2b", 0, 0, 0.5], ["F", "4e", 0, 0, 0.2845], ["F", "8h", 0.2661, 0.2661, 0]], "relaxed_in": "r²SCAN+U (U = 1.7 eV on Mn)", "starting_structure": "a calculated one from the Alexandria database"}, "ground_state": {"method": "r²SCAN+U", "program": "dft", "energy_above_hull_meV_per_atom": 58, "magnetic_order": "antiferromagnetic"}, "notes_on_the_results": {"notes": ["Every transition is moved up by 1.86 eV, which makes the least direct gap 2.17 eV, as in HSE06. The band gap in HSE06 is 1.93 eV, and without phonons nothing is absorbed between the two.", "The transition across r²SCAN+U's least direct gap is forbidden or nearly so: its Kane energy 2|p|²/m is under 0.01 eV. The first transition at that point whose mean Kane energy is 1 eV or more lies 2.69 eV higher.", "Some polarisation reaches 1 per μm at 2.19 eV, and at 2.56 eV all of them do, a spread of 0.36 eV. By axis, it is first reached at 2.20 eV across c and 2.56 eV along c.", "Up to 9 eV, the mean ε₂, smoothed by 0.1 eV, has peaks of 1.7 at 2.8 eV, 0.68 at 4.1 eV, 5.7 at 4.9 eV and 3.7 at 7.2 eV.", "The mean index rises by 0.1766 from 656 to 486 nm, for an Abbe number of 5.5, which doesn't count, since the crystal absorbs at or near those wavelengths.", "Sunlight (AM1.5G) offers 16.3 mA/cm² above the band gap of 1.93 eV, of which a film 500 nm thick on a mirror, with no reflection at its front, absorbs 10.4 by direct transitions. With only the radiative loss of a perfect absorber with that gap, a film's efficiency would be 15.5%. That is as uncertain as the absorption near the edge.", "The shift exceeds the gap that it corrects, so the strength of the absorption near the edge is uncertain. Where that absorption is strong, the index is uncertain too, even at long wavelengths. In a magnet one shift for all transitions is crude, and those within an ion's own shell, which colour many such crystals, are missing.", "The remaining notes are on the crystal's structure and ground state.", "The crystal's relaxation began in space group Fm-3m with 8 atoms in the primitive cell, and didn't keep that symmetry.", "The crystal lies 58 meV per atom above another structure of this formula, one from our own calculations in space group P-1.", "Against the structure on which the magnetic orders were first compared, the lowest one's relaxation strains the crystal by up to 3.1% and shifts atoms by up to 0.09 Å.", "The crystal has moments on Ag, which has no U, and in our tests on such compounds so narrow a gap in r²SCAN+U was typically a seventh of HSE06's."]}, "run_times": {"this_property": ["HSE06 single point with band energies (16 atoms, 32 k-points, bands at 1 k-point, spin-polarised): 21 s on 16 vCPUs (AMD EPYC).", "r²SCAN+U single point with independent-particle optics (16 atoms, 150 k-points, 75-point k-mesh for the optics, 139 bands, k·p interpolation between the k-points, spin-polarised): 54 s on 16 vCPUs (AMD EPYC).", "r²SCAN+U single point with independent-particle optics (16 atoms, 150 k-points, 1 k-point for the optics, 30 empty bands, spin-polarised): 32 s on 16 vCPUs (AMD EPYC).", "Together these used 29 vCPU-minutes."]}}